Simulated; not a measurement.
{"property": "core-level binding energies and their shifts (XPS)", "surface": "bare CoSi₂(111), ending in a Si–Co–Si trilayer", "species": "Sn(NMe2)4 (tetrakis(dimethylamido)tin), after a reaction on the surface. It is split into C6H18N3Sn (bonded to the surface's Co and Si) and C2H6N (bonded to the surface's Si). Within the adsorbate 1 Sn–N bond opened.", "structure_from": "r²SCAN+rVV10 in our DFT code relaxed it, after a search with a learned potential. That search was for the whole adsorbate and met this product on the way, so other products may lie lower, and the barrier to it wasn't calculated. In that functional it lies at -4.80 eV from the clean slab and the free adsorbate.", "series": ["Core levels of the products of the adsorption of the compounds M(NMe2)4 on bare CoSi₂(111), ending in a Si–Co–Si trilayer, changing the central atom M", "Core levels of the products of the adsorption of Sn(NMe2)4 on bare silicides and aluminides, changing the compound"], "slab": "The slab was cut from the bulk crystal, with 3 Si–Co–Si trilayers. The lowest is held at the bulk's places. Here its cell has 54 Si, 27 Co, Sn, 8 C, 4 N and 24 H in all, on 1.10 nm², which makes 0.91 of the added species per nm².", "definition": "A binding energy is the energy that takes one electron out of that atom's core shell, with the other electrons relaxed and the nuclei held, as in the main line of an X-ray photoelectron spectrum (XPS). It counts from the Fermi level. For a shift from a gas, the clean face's work function is added. A shift is this line less the other, so that a positive one is a higher binding energy. Its initial-state part is the change in the depth of the shell's Kohn–Sham level without a hole, and its final-state part is the rest, which is negative where the hole is better screened. Satellites, multiplets and vibrations are left out.", "method": "Plane-wave PAW DFT in VASP 6.6.1, in r²SCAN, RPBE and PBEsol, all on that one structure, with a cutoff of 450 eV, real-space projectors, Gaussian smearing of 0.15 eV, a shifted 3×3 mesh, and the Coulomb kernel cut off across the vacuum. The PAW files are Si_GW, Co, Sn_d, C, N_GW and H. Each energy is the difference of two self-consistent total energies, with and without the hole (ΔSCF). The hole is spherical and has no spin, and the rest of the core is frozen. The runs have no spin. The electron goes to the Fermi level. Our own classical correction, for a charge and its mirror image with the calculated dipole, takes out the repulsion of the hole's periodic images. Charges are Bader's, from critic2, and count the hole's own. They're only a rough guide to a shift, since a hole makes its atom's basin swell, and the border between two atoms of one element moves easily. So a species' gain of Bader electrons overstates what the hole draws from the slab, most of all where its atom is bonded to the surface. A bond here is a distance within about 0.4 Å of the sum of two covalent radii.", "scale": "The calculation gives only differences, so each functional is made to match one measured line of each element, which no shift depends on: Sn 3d5/2 at 484.9 eV from the Fermi level in white tin (as given by the X-Ray Data Booklet); N 1s at 405.52 eV in NH3 gas (as given by Jana and Herbert, 2023); C 1s at 290.84 eV in CH4 gas (as given by Wang and Chong, 2025); Si 2p3/2 at 107.1 eV in SiH4 gas (our estimate from the 107.3 eV that Ozaki et al., 2016 give for Si 2p, which we take for the doublet's centre); Co 2p3/2 at 778.06 eV from the Fermi level in CoTe₂ (as given by Shelke et al., 2025).", "known_errors": "Our lab check was on faces of metals, clean and with atoms or small molecules. r²SCAN missed 19 measured shifts of the substrate's own top atoms by 0.07 eV on average, or 20% of their mean size (RPBE by 0.06 eV and PBEsol by 0.06 eV), and by 0.1 at most, and had the right sign in 15 of the 15 of 0.2 eV or more. It missed 34 binding energies by 0.20 eV on average, or 0.05% (RPBE by 0.26 eV and PBEsol by 0.27 eV), and by 0.7 at most. In a change of those from one species or surface to another it missed by 0.29 eV, or 23% of the changes' mean size. That met our own marks. It had no case like this one, with such a species on this sort of substrate, so these values' errors may be larger. The scale of Sn and Co is set in a metallic crystal, and carries over to other materials less well. On such scales r²SCAN's binding energies of gases were off from measurements by -0.1 to +0.1 eV for Sn, -1.2 to -0.3 eV for Ti, -1.1 to -0.3 eV for Cr, +0.3 to +0.4 eV for Fe and +0.2 to +0.9 eV for Co (at most 0.3%), and no other element was tested. A distance between such a line and another element's has that error too, and shifts between like compounds should be surer. On the molecules by which we chose the PAW files, r²SCAN's shifts differed on average from those of all-electron PySCF, whose whole core relaxes, by 0.03 eV for Sn (1%; 5 molecules; 0.17 eV in the final-state part alone), 0.04 eV for N (1%; 8 molecules; 0.02 eV in the final-state part alone), 0.05 eV for C (1%; 10 molecules; 0.03 eV in the final-state part alone), 0.18 eV for Si (7%; 6 molecules; 0.11 eV in the final-state part alone) and 0.04 eV for Co (5%; 2 molecules; 0.17 eV in the final-state part alone). In tests on Al, Cu or Ru, a line moved by 0.02 eV on average and 0.07 at most with the holes twice as far apart, at the same coverage (6 holes, in PBEsol); by 0.01 eV on average and 0.02 at most with a finer k-mesh (6 holes, in PBEsol); by 0.04 eV on average and 0.14 at most with a cutoff of 600 eV and exact projectors (6 holes, in r²SCAN). At the top of a tall species the holes' distance moved one by 0.11 eV. No thicker slab of a metal was tested. No shift of a surface species from a free molecule was checked against measurements, and such a one also has the error of the face's vacuum level. The lines are for this coverage, and include the field of the species in the other cells. In three PBEsol tests outside metals, a quarter of the coverage moved a line by 0.14 to 0.37 eV, or 14 to 27% of the species' change to the vacuum level. A line also depends on its structure: bonds 0.02 Å shorter moved one molecule's Hf 4f by 0.22 eV.", "substrate": {"about": "Its own lines are of a hole in a supercell of 81 atoms of the bulk crystal, at the slab's calculated lattice. The scales' crystals have lattices of their own, so even a pure metal's line can differ a little from the one that sets its scale.", "binding_energy_eV": {"Co 2p3/2": {"r²SCAN": 778.54, "RPBE": 778.61, "PBEsol": 778.59}, "Si 2p3/2": {"r²SCAN": 99.39, "RPBE": 99.5, "PBEsol": 99.58}}, "clean_face's_work_function_eV": {"r²SCAN": 5.29, "RPBE": 5.06, "PBEsol": 5.2}, "work_function_with_the_species_in_r²SCAN_eV": 3.35}, "lines": [{"line": "Sn 3d5/2", "atom": "Sn1", "which_is": "Sn in C6H18N3Sn, bonded to 3 N, and to Co and 2 Si of the surface", "atoms_like_it_with_itself": 1, "bond_lengths_ang": {"N": [2.04, 2.31, 2.33], "surface Co": [2.61], "surface Si": [2.7, 2.8]}, "height_over_the_clean_face's_outermost_heavy_atom_ang": 1.8, "binding_energy_eV": {"r²SCAN": 486.07, "RPBE": 485.97, "PBEsol": 485.91}, "shifts": [{"from": "free Sn(NMe2)4's Sn bonded to 4 N", "eV": {"r²SCAN": -0.11, "RPBE": -0.3, "PBEsol": -0.22}, "initial-state_part_in_r²SCAN_eV": 2.38, "final-state_part_in_r²SCAN_eV": -2.49}], "in_r²SCAN": {"bader_charge_without_and_with_the_hole_e": [1.37, 1.34], "species'_gain_of_bader_electrons_with_the_hole": 0.93, "correction_for_the_hole's_images_already_included_eV": -0.01}}, {"line": "N 1s", "atom": "N2", "which_is": "N in C2H6N, bonded to 2 C, and to Si of the surface", "atoms_like_it_with_itself": 1, "bond_lengths_ang": {"C": [1.45, 1.45], "surface Si": [1.75]}, "height_over_the_clean_face's_outermost_heavy_atom_ang": 1.8, "binding_energy_eV": {"r²SCAN": 397.94, "RPBE": 397.98, "PBEsol": 398.13}, "shifts": [{"from": "free Sn(NMe2)4's N bonded to 2 C and Sn", "eV": {"r²SCAN": -0.15, "RPBE": -0.28, "PBEsol": -0.21}, "initial-state_part_in_r²SCAN_eV": 1.96, "final-state_part_in_r²SCAN_eV": -2.11}], "in_r²SCAN": {"bader_charge_without_and_with_the_hole_e": [-1.53, -1.34], "species'_gain_of_bader_electrons_with_the_hole": 0.49, "correction_for_the_hole's_images_already_included_eV": -0.02}}, {"line": "C 1s", "atom": "C3", "which_is": "C in C2H6N, bonded to 3 H and N", "atoms_like_it_with_itself": 2, "bond_lengths_ang": {"H": [1.09, 1.1, 1.1], "N": [1.45]}, "height_over_the_clean_face's_outermost_heavy_atom_ang": 2.5, "binding_energy_eV": {"r²SCAN": 285.3, "RPBE": 285.31, "PBEsol": 285.28}, "shifts": [{"from": "free Sn(NMe2)4's C bonded to 3 H and N", "eV": {"r²SCAN": -0.37, "RPBE": -0.52, "PBEsol": -0.46}, "initial-state_part_in_r²SCAN_eV": 1.61, "final-state_part_in_r²SCAN_eV": -1.98}], "in_r²SCAN": {"bader_charge_without_and_with_the_hole_e": [0.37, -0.76], "species'_gain_of_bader_electrons_with_the_hole": 0.49, "range_of_the_like_atoms'_initial-state_shifts_from_this_one_eV": [0.0, 0.06], "correction_for_the_hole's_images_already_included_eV": -0.03}}, {"line": "N 1s", "atom": "N4", "which_is": "N in C6H18N3Sn, bonded to 2 C and Sn, and to Si of the surface", "atoms_like_it_with_itself": 2, "bond_lengths_ang": {"C": [1.47, 1.48], "Sn": [2.31], "surface Si": [1.92]}, "height_over_the_clean_face's_outermost_heavy_atom_ang": 2.1, "binding_energy_eV": {"r²SCAN": 398.86, "RPBE": 398.87, "PBEsol": 399.03}, "shifts": [{"from": "free Sn(NMe2)4's N bonded to 2 C and Sn", "eV": {"r²SCAN": 0.77, "RPBE": 0.61, "PBEsol": 0.68}, "initial-state_part_in_r²SCAN_eV": 3.11, "final-state_part_in_r²SCAN_eV": -2.34}], "in_r²SCAN": {"bader_charge_without_and_with_the_hole_e": [-1.44, -1.3], "species'_gain_of_bader_electrons_with_the_hole": 0.6, "range_of_the_like_atoms'_initial-state_shifts_from_this_one_eV": [0.0, 0.2], "correction_for_the_hole's_images_already_included_eV": -0.02}}, {"line": "N 1s", "atom": "N5", "which_is": "N in C6H18N3Sn, bonded to 2 C and Sn", "atoms_like_it_with_itself": 1, "bond_lengths_ang": {"C": [1.44, 1.45], "Sn": [2.04]}, "height_over_the_clean_face's_outermost_heavy_atom_ang": 3.7, "doubt": "With a hole in every cell the work function is under 2 eV, so the species probably draws too many electrons. In one such test, putting the holes twice as far apart cut those by 30%, and the line by 0.11 eV.", "binding_energy_eV": {"r²SCAN": 398.23, "RPBE": 398.23, "PBEsol": 398.38}, "shifts": [{"from": "free Sn(NMe2)4's N bonded to 2 C and Sn", "eV": {"r²SCAN": 0.14, "RPBE": -0.03, "PBEsol": 0.03}, "initial-state_part_in_r²SCAN_eV": 1.94, "final-state_part_in_r²SCAN_eV": -1.8}], "in_r²SCAN": {"bader_charge_without_and_with_the_hole_e": [-1.28, -1.18], "species'_gain_of_bader_electrons_with_the_hole": 0.69, "correction_for_the_hole's_images_already_included_eV": -0.11}}, {"line": "C 1s", "atom": "C6", "which_is": "C in C6H18N3Sn, bonded to 3 H and N", "atoms_like_it_with_itself": 6, "bond_lengths_ang": {"H": [1.09, 1.09, 1.1], "N": [1.47]}, "height_over_the_clean_face's_outermost_heavy_atom_ang": 2.7, "binding_energy_eV": {"r²SCAN": 285.56, "RPBE": 285.56, "PBEsol": 285.55}, "shifts": [{"from": "free Sn(NMe2)4's C bonded to 3 H and N", "eV": {"r²SCAN": -0.11, "RPBE": -0.27, "PBEsol": -0.19}, "initial-state_part_in_r²SCAN_eV": 1.97, "final-state_part_in_r²SCAN_eV": -2.08}], "in_r²SCAN": {"bader_charge_without_and_with_the_hole_e": [0.29, -0.81], "species'_gain_of_bader_electrons_with_the_hole": 0.54, "range_of_the_like_atoms'_initial-state_shifts_from_this_one_eV": [-0.13, 0.14], "correction_for_the_hole's_images_already_included_eV": -0.03}}, {"line": "Si 2p3/2", "atom": "Si7", "which_is": "surface Si bonded to 3 Co and 2 Si, and to N and Sn of the species", "atoms_like_it_with_itself": 1, "bond_lengths_ang": {"Co": [2.22, 2.3, 2.33], "Si": [2.53, 2.54], "species N": [1.92], "species Sn": [2.8]}, "height_over_the_clean_face's_outermost_heavy_atom_ang": 0.1, "binding_energy_eV": {"r²SCAN": 99.5, "RPBE": 99.59, "PBEsol": 99.68}, "shifts": [{"from": "the substrate's own line", "eV": {"r²SCAN": 0.12, "RPBE": 0.1, "PBEsol": 0.1}, "initial-state_part_in_r²SCAN_eV": 0.15, "final-state_part_in_r²SCAN_eV": -0.03}], "in_r²SCAN": {"bader_charge_without_and_with_the_hole_e": [0.93, 0.04], "correction_for_the_hole's_images_already_included_eV": 0.0}}, {"line": "Co 2p3/2", "atom": "Co8", "which_is": "surface Co bonded to 7 Si, and to Sn of the species", "atoms_like_it_with_itself": 1, "bond_lengths_ang": {"Si": "2.30 to 2.43", "species Sn": [2.61]}, "height_over_the_clean_face's_outermost_heavy_atom_ang": -0.4, "binding_energy_eV": {"r²SCAN": 778.33, "RPBE": 778.39, "PBEsol": 778.39}, "shifts": [{"from": "the substrate's own line", "eV": {"r²SCAN": -0.21, "RPBE": -0.22, "PBEsol": -0.2}, "initial-state_part_in_r²SCAN_eV": -0.06, "final-state_part_in_r²SCAN_eV": -0.15}], "in_r²SCAN": {"bader_charge_without_and_with_the_hole_e": [-0.9, -0.65], "correction_for_the_hole's_images_already_included_eV": 0.0}}, {"line": "Si 2p3/2", "atom": "Si9", "which_is": "surface Si bonded to 3 Co and 2 Si, and to N of the species", "atoms_like_it_with_itself": 2, "bond_lengths_ang": {"Co": [2.27, 2.29, 2.32], "Si": [2.55, 2.62], "species N": [1.9]}, "height_over_the_clean_face's_outermost_heavy_atom_ang": 0.0, "binding_energy_eV": {"r²SCAN": 99.42, "RPBE": 99.51, "PBEsol": 99.59}, "shifts": [{"from": "the substrate's own line", "eV": {"r²SCAN": 0.03, "RPBE": 0.02, "PBEsol": 0.02}, "initial-state_part_in_r²SCAN_eV": 0.05, "final-state_part_in_r²SCAN_eV": -0.02}], "in_r²SCAN": {"bader_charge_without_and_with_the_hole_e": [0.96, 0.09], "correction_for_the_hole's_images_already_included_eV": 0.0}}, {"line": "Si 2p3/2", "atom": "Si10", "which_is": "surface Si bonded to 3 Co and 2 Si, and to Sn of the species", "atoms_like_it_with_itself": 1, "bond_lengths_ang": {"Co": [2.19, 2.23, 2.34], "Si": [2.51, 2.55], "species Sn": [2.7]}, "height_over_the_clean_face's_outermost_heavy_atom_ang": -0.1, "binding_energy_eV": {"r²SCAN": 98.86, "RPBE": 98.98, "PBEsol": 99.11}, "shifts": [{"from": "the substrate's own line", "eV": {"r²SCAN": -0.53, "RPBE": -0.52, "PBEsol": -0.46}, "initial-state_part_in_r²SCAN_eV": -0.34, "final-state_part_in_r²SCAN_eV": -0.19}], "in_r²SCAN": {"bader_charge_without_and_with_the_hole_e": [0.34, -0.57], "correction_for_the_hole's_images_already_included_eV": 0.0}}], "agreement_of_the_functionals": {"shifts_whose_sign_they_agree_on": 7, "shifts_whose_sign_they_disagree_on": 0, "other_shifts_within_0.1_eV_of_zero_in_one_or_more": 3, "their_mean_span": "0.11 eV, or 42% of the shifts' mean size"}, "clean_face's_top_atoms'_binding_energies_in_r²SCAN_eV": ["Si bonded to 3 Co and 3 Si, 0.0 Å deep: 98.54", "Co bonded to 7 Si, 0.7 Å deep: 778.24", "Si bonded to 4 Co and 3 Si, 1.4 Å deep: 99.23", "Si bonded to 4 Co, 2.9 Å deep: 99.33"], "structure": {"about": "In Å, with z along the outward normal. The atoms with lines are numbered, and the rest of the species and the slab's nearest atoms follow.", "cell_ang": [[11.259, 0.0, 0.0], [-5.629, 9.75, 0.0], [0.0, 0.0, 24.0]], "atoms": ["Sn1 0.00 0.00 0.00", "N2 3.48 -1.88 -0.03", "C3 3.63 -0.64 0.71", "N4 -0.77 -2.17 0.26", "N5 0.56 0.38 1.92", "C6 -2.00 -2.68 0.86", "Si7 -0.73 -2.13 -1.66", "Co8 1.09 -0.79 -2.24", "Si9 -2.41 1.35 -1.80", "Si10 1.26 1.51 -1.85", "C 3.91 -3.02 0.74", "H 3.47 -2.98 1.75", "H 5.00 -3.05 0.86", "H 3.59 -3.95 0.26", "H 3.29 0.21 0.13", "H 4.68 -0.46 0.98", "H 3.04 -0.68 1.63", "C -0.19 -0.04 3.08", "C 1.39 1.54 2.20", "H -0.82 -0.90 2.83", "H -0.84 0.75 3.48", "H 0.48 -0.35 3.89", "H 2.15 1.30 2.95", "H 1.91 1.87 1.29", "H 0.81 2.39 2.58", "C 0.37 -2.89 0.87", "H -2.03 -2.47 1.93", "H -2.88 -2.25 0.37", "H -2.05 -3.77 0.72", "H 0.38 -2.72 1.95", "H 1.31 -2.55 0.45", "H 0.27 -3.97 0.67", "C -1.74 2.43 0.76", "N -2.02 1.16 0.05", "C -3.12 0.50 0.78", "H -0.85 2.91 0.35", "H -1.60 2.23 1.82", "H -2.59 3.11 0.63", "H -3.48 -0.36 0.21", "H -3.96 1.21 0.88", "H -2.79 0.19 1.77", "Si 3.13 -1.91 -1.74", "Co 3.17 2.42 -2.43", "Co -0.62 -4.17 -2.53", "Co -0.59 2.50 -2.60", "Co -4.31 2.40 -2.46", "Si -0.61 0.34 -3.30", "Co -2.40 -0.84 -2.56", "Si 1.19 -2.92 -3.11", "Si 3.06 0.23 -3.13", "Si 1.27 -0.83 -4.66", "Si 1.32 3.56 -3.30", "Si -2.46 -3.03 -3.26", "Si -4.30 0.26 -3.24", "Si -2.48 3.52 -3.27", "Si -4.33 -1.88 -1.95", "Si -0.62 4.63 -1.97", "Si -6.19 1.38 -1.86", "Co 3.11 -4.02 -2.63", "Si 3.13 4.57 -1.81", "Si -4.35 4.56 -1.91", "Co -6.23 -0.79 -2.58", "Si 3.17 2.42 -4.74"]}, "run_times": ["the ground state of a slab in VASP, in PBEsol and then RPBE and then r²SCAN (118 atoms): 2,559 s on 16 vCPUs (AMD EPYC).", "a core hole of a slab in VASP, in PBEsol and then RPBE and then r²SCAN, 10 runs (118 atoms): 1,275 to 2,859 s each on 16 vCPUs (AMD EPYC, Intel Xeon)."]}